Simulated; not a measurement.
{"series": "A free film of polar orthorhombic (Pca2₁) HfO2 with (101) faces, 8 layers of cations thick, at its crystal's own lattice, with n × (NH3 taken up) on each face of the cell", "what_changes": "the number n", "about": "These values are gathered from the members' own records, and the series may have further members that aren't given here. A pair of members is compared in the methods that have both. The methods disagree on it if two put it in opposite orders, each by more than any stated margin, and it's otherwise too close to tell if one is within that margin. Signs are counted likewise. A percentage is null where the mean size is within the margin. Agreement between methods doesn't show that they're right.", "quantities": [{"quantity": "the film's energy over the compound's usual crystal, against free NH3 at 0 K, in meV per cation", "methods_and_checks": ["Single points, in VASP unless another code is named, on r²SCAN+rVV10 structures that the learned potential PET-MAD searched, at 0 K with static nuclei. One-shot HSE06 is HSE06's energy and levels on r²SCAN+rVV10's orbitals, without self-consistency. r²SCAN+rVV10's adsorption energies of water, with no vibrations, against 10 heats measured on oxides' powders: 39% off on average (our mark is 25%), and 10 are too large in size; the changes between them are 59% off (mark 50%), and 26 of 33 go the right way. This missed our marks. r²SCAN+rVV10's adsorption energies of water and ammonia, with no vibrations, against 6 from thermal desorption off single faces of TiO2 and MgO: 24% off on average (our mark is 25%), and 5 are too large in size; the changes between them are 40% off (mark 50%), and 6 of 6 go the right way. This met our marks. r²SCAN+rVV10's surface energies with water, against 7 measured on powders: 62% off on average (our mark is 25%), and 0 are too large in size; the changes between them are 92% off (mark 50%), and 13 of 17 go the right way. This missed our marks. A search with twice the effort, from another seed, found a lower form, by over 0.02 J/m², in 3 of 34 films with an ending or moved ions that keep their phase. The largest gain was 0.09 J/m², or 8% of their mean surface energy. The records give the forms so found, but a film with no such start may have missed as much."], "members": [{"member": "n = 1", "note": "A film that we count as having left this phase is 0.04 J/m² lower in r²SCAN+rVV10. Its faces have over 11 μC/cm² of uncancelled charge. The bare film that its change counts from is only metastable, 0.27 J/m² over one that has left the phase, in r²SCAN+rVV10.", "r²SCAN+rVV10": 480.9, "r²SCAN": 438.0, "PBEsol": 409.8, "LDA": 425.6, "one-shot HSE06": 410.7}, {"member": "n = 3", "note": "A film that we count as having left this phase is 0.25 J/m² lower in r²SCAN+rVV10. Its faces have over 11 μC/cm² of uncancelled charge. Any faces with which it leaves its phase are passed over, so its faces needn't be those that it has at other thicknesses. The bare film that its change counts from is only metastable, 0.27 J/m² over one that has left the phase, in r²SCAN+rVV10. Some of its molecules are on no cation, and its levels depend on how those are turned, so they aren't compared.", "r²SCAN+rVV10": 261.5, "r²SCAN": 259.0, "PBEsol": 229.0, "LDA": 163.2, "one-shot HSE06": 272.5}], "agreement": {"margin": 3.0, "all methods": {"on_each_member's_sign": {"agree": 2, "disagree": 0}, "on_each_pair's_order": {"agree": 1, "disagree": 0}}, "r²SCAN against r²SCAN+rVV10": {"on_each_member's_sign": {"agree": 2, "disagree": 0}, "on_each_pair's_order": {"agree": 1, "disagree": 0}, "mean_difference": -22.7, "mean_absolute_difference_as_percent_of_the_mean_size": 6.1, "mean_absolute_difference_in_changes_between_members_as_percent_of_their_mean_size": 18.4}, "PBEsol against r²SCAN+rVV10": {"on_each_member's_sign": {"agree": 2, "disagree": 0}, "on_each_pair's_order": {"agree": 1, "disagree": 0}, "mean_difference": -51.8, "mean_absolute_difference_as_percent_of_the_mean_size": 14.0, "mean_absolute_difference_in_changes_between_members_as_percent_of_their_mean_size": 17.6}, "LDA against r²SCAN+rVV10": {"on_each_member's_sign": {"agree": 2, "disagree": 0}, "on_each_pair's_order": {"agree": 1, "disagree": 0}, "mean_difference": -76.8, "mean_absolute_difference_as_percent_of_the_mean_size": 20.7, "mean_absolute_difference_in_changes_between_members_as_percent_of_their_mean_size": 19.6}, "one-shot HSE06 against r²SCAN+rVV10": {"on_each_member's_sign": {"agree": 2, "disagree": 0}, "on_each_pair's_order": {"agree": 1, "disagree": 0}, "mean_difference": -29.6, "mean_absolute_difference_as_percent_of_the_mean_size": 10.9, "mean_absolute_difference_in_changes_between_members_as_percent_of_their_mean_size": 37.0}}}, {"quantity": "the energy of the change from the bare film, against free NH3 at 0 K, in eV for each (NH3 taken up)", "methods_and_checks": ["Single points, in VASP unless another code is named, on r²SCAN+rVV10 structures that the learned potential PET-MAD searched, at 0 K with static nuclei. One-shot HSE06 is HSE06's energy and levels on r²SCAN+rVV10's orbitals, without self-consistency. r²SCAN+rVV10's adsorption energies of water, with no vibrations, against 10 heats measured on oxides' powders: 39% off on average (our mark is 25%), and 10 are too large in size; the changes between them are 59% off (mark 50%), and 26 of 33 go the right way. This missed our marks. r²SCAN+rVV10's adsorption energies of water and ammonia, with no vibrations, against 6 from thermal desorption off single faces of TiO2 and MgO: 24% off on average (our mark is 25%), and 5 are too large in size; the changes between them are 40% off (mark 50%), and 6 of 6 go the right way. This met our marks. r²SCAN+rVV10's surface energies with water, against 7 measured on powders: 62% off on average (our mark is 25%), and 0 are too large in size; the changes between them are 92% off (mark 50%), and 13 of 17 go the right way. This missed our marks. A search with twice the effort, from another seed, found a lower form, by over 0.02 J/m², in 3 of 34 films with an ending or moved ions that keep their phase. The largest gain was 0.09 J/m², or 8% of their mean surface energy. The records give the forms so found, but a film with no such start may have missed as much."], "members": [{"member": "n = 1", "note": "A film that we count as having left this phase is 0.04 J/m² lower in r²SCAN+rVV10. Its faces have over 11 μC/cm² of uncancelled charge. The bare film that its change counts from is only metastable, 0.27 J/m² over one that has left the phase, in r²SCAN+rVV10.", "r²SCAN+rVV10": -1.894, "r²SCAN": -1.756, "PBEsol": -1.676, "LDA": -1.995, "one-shot HSE06": -1.677}, {"member": "n = 3", "note": "A film that we count as having left this phase is 0.25 J/m² lower in r²SCAN+rVV10. Its faces have over 11 μC/cm² of uncancelled charge. Any faces with which it leaves its phase are passed over, so its faces needn't be those that it has at other thicknesses. The bare film that its change counts from is only metastable, 0.27 J/m² over one that has left the phase, in r²SCAN+rVV10. Some of its molecules are on no cation, and its levels depend on how those are turned, so they aren't compared.", "r²SCAN+rVV10": -1.217, "r²SCAN": -1.063, "PBEsol": -1.041, "LDA": -1.365, "one-shot HSE06": -0.927}], "agreement": {"margin": 0.03, "all methods": {"on_each_member's_sign": {"agree": 2, "disagree": 0}, "on_each_pair's_order": {"agree": 1, "disagree": 0}}, "r²SCAN against r²SCAN+rVV10": {"on_each_member's_sign": {"agree": 2, "disagree": 0}, "on_each_pair's_order": {"agree": 1, "disagree": 0}, "mean_difference": 0.146, "mean_absolute_difference_as_percent_of_the_mean_size": 9.4, "mean_absolute_difference_in_changes_between_members_as_percent_of_their_mean_size": 2.4}, "PBEsol against r²SCAN+rVV10": {"on_each_member's_sign": {"agree": 2, "disagree": 0}, "on_each_pair's_order": {"agree": 1, "disagree": 0}, "mean_difference": 0.197, "mean_absolute_difference_as_percent_of_the_mean_size": 12.7, "mean_absolute_difference_in_changes_between_members_as_percent_of_their_mean_size": 6.2}, "LDA against r²SCAN+rVV10": {"on_each_member's_sign": {"agree": 2, "disagree": 0}, "on_each_pair's_order": {"agree": 1, "disagree": 0}, "mean_difference": -0.125, "mean_absolute_difference_as_percent_of_the_mean_size": 8.0, "mean_absolute_difference_in_changes_between_members_as_percent_of_their_mean_size": 6.9}, "one-shot HSE06 against r²SCAN+rVV10": {"on_each_member's_sign": {"agree": 2, "disagree": 0}, "on_each_pair's_order": {"agree": 1, "disagree": 0}, "mean_difference": 0.253, "mean_absolute_difference_as_percent_of_the_mean_size": 16.3, "mean_absolute_difference_in_changes_between_members_as_percent_of_their_mean_size": 10.8}}}, {"quantity": "the polar shift in the film's middle, as a percentage of the crystal's", "methods_and_checks": ["Single points, in VASP unless another code is named, on r²SCAN+rVV10 structures that the learned potential PET-MAD searched, at 0 K with static nuclei. One-shot HSE06 is HSE06's energy and levels on r²SCAN+rVV10's orbitals, without self-consistency. It hasn't been checked against measurements. A search with twice the effort, from another seed, found a lower form, by over 0.02 J/m², in 3 of 34 films with an ending or moved ions that keep their phase. The largest gain was 0.09 J/m², or 8% of their mean surface energy. The records give the forms so found, but a film with no such start may have missed as much. With hydrogen on the faces, the levels depend on which of several nearly tied arrangements is lowest. In 33 of our first 94 watered films with several forms, those within 0.1 eV of each other differed by over 0.5 eV in the vacuum's step, and by up to 1.9 eV, or 30% of an ionisation energy."], "members": [{"member": "n = 1", "note": "A film that we count as having left this phase is 0.04 J/m² lower in r²SCAN+rVV10. Its faces have over 11 μC/cm² of uncancelled charge. The bare film that its change counts from is only metastable, 0.27 J/m² over one that has left the phase, in r²SCAN+rVV10.", "r²SCAN+rVV10": 51.0}, {"member": "n = 3", "note": "A film that we count as having left this phase is 0.25 J/m² lower in r²SCAN+rVV10. Its faces have over 11 μC/cm² of uncancelled charge. Any faces with which it leaves its phase are passed over, so its faces needn't be those that it has at other thicknesses. The bare film that its change counts from is only metastable, 0.27 J/m² over one that has left the phase, in r²SCAN+rVV10. Some of its molecules are on no cation, and its levels depend on how those are turned, so they aren't compared.", "r²SCAN+rVV10": 55.0}]}]}